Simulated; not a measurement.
{"formula": "Ag3NbSe4", "space_group": "P-43m", "property": "relaxed structure and formation energy", "method": {"name": "r²SCAN+rVV10", "program": "dft", "known_error": "On compounds with a large volume per atom in our tests, it missed measured formation enthalpies by 0.06 eV per atom and volumes by 1.7% on average. Its competing phases and elements may have used any of our builds. Put on one zero, their energies agreed within 0.13 meV per atom in nine of ten, but about one magnetic run in fifty ended in another state."}, "notes": ["A learned potential took the relaxation's first steps, and DFT finished it. No distortion of lower symmetry was looked for, except any that an order of spins or orbitals brings, so the crystal may be unstable against one.", "The hull is built from a list of measured and predicted phases of these elements, in the same method. Most of those were relaxed by a learned potential and then loosely by DFT, which in a few left the potential's cell as it was.", "In our tests the cohesive energies of 22 transition metals missed by 0.4 eV per atom on average, and a compound carries its elements' errors in proportion.", "The formation energy is relative to fcc Ag, bcc Nb and trigonal Se.", "Our list of phases has no other structure of this formula, so none was compared.", "r²SCAN+rVV10 puts Cu's and Ag's filled d levels too high, so such a compound's gap is typically 0.6 to 1.1 eV too narrow, and can close."], "structure": {"cell": {"a": 6.126}, "sites": [["Ag", "3c", 0, 0.5, 0.5], ["Nb", "1b", 0.5, 0.5, 0.5], ["Se", "4e", 0.2658, 0.2658, 0.2658]], "relaxed_in": "r²SCAN+rVV10", "before_relaxation": {"source": "a calculated one, made by putting other elements into a structure from the Materials Project or the Crystallography Open Database and relaxing it with the learned potential PET-OMat", "space_group": "P-43m", "cell": {"a": 6.241}, "sites": [["Ag", "3c", 0, 0.5, 0.5], ["Nb", "1b", 0.5, 0.5, 0.5], ["Se", "4e", 0.2689, 0.2689, 0.2689]]}}, "values": {"formation_energy_eV_per_atom": -0.437, "energy_above_hull_meV_per_atom": 23, "cohesive_energy_eV_per_atom": 3.82, "band_gap_eV": 1.57, "gap_is_direct": false, "least_direct_gap_eV": 1.95, "density_g_per_cm3": 5.29, "volume_Å3_per_atom": 28.74, "magnetic_order": "none", "dimensions_of_bonding": 3, "is_polar": false, "nearest_neighbours_Å": {"Nb–Se": 2.49, "Ag–Se": 2.6}, "neighbours": {"Ag": "4 Se at 2.60 Å and 2 Nb at 3.06 Å [AgSe₄ tetrahedron, angles 103 to 113°]", "Nb": "4 Se at 2.49 Å and 6 Ag at 3.06 Å [NbSe₄ tetrahedron]", "Se": "1 Nb at 2.49 Å and 3 Ag at 2.60 Å"}, "lowest_mixture_of_other_formulas": [{"formula": "Ag2Se", "space_group": "P2_12_12_1", "share_of_atoms": 0.562, "formation_energy_eV_per_atom": -0.125, "structure_is_from": "the Materials Project"}, {"formula": "NbSe3", "space_group": "P2_1/m", "share_of_atoms": 0.25, "formation_energy_eV_per_atom": -0.801, "structure_is_from": "the Materials Project"}, {"formula": "NbSe2", "space_group": "P6_3/mmc", "share_of_atoms": 0.188, "formation_energy_eV_per_atom": -1.009, "structure_is_from": "the Materials Project"}], "energy_above_that_mixture_meV_per_atom": 23}, "notes_on_the_results": {"notes": ["Through its 4 Se, Ag shares edges with 2 Nb, and corners with 8 Ag (Ag–Se–Ag 113°). Through its 4 Se, Nb shares edges with 6 Ag.", "The relaxed crystal is itself among the listed phases, one built by analogy with a form of Cu₃NbSe₄.", "No moments survive from a start with parallel spins.", "The band gap is indirect, from R to X. The least direct gap lies at a point near k = (0.5, 0.5, 0.25). Here k is in the reciprocal axes of the conventional cell."]}, "run_times": {"relaxation_and_ground_state": ["r²SCAN+rVV10 single point, 2 runs (8 atoms): 12 s (256 k-points) and 14 s (54 k-points, spin-polarised) on 4 vCPUs (AMD EPYC).", "r²SCAN+rVV10 relaxation (8 atoms, 54 k-points, 5 steps): 18 s on 4 vCPUs (AMD EPYC).", "r²SCAN+rVV10 single point with band energies, 2 runs (8 atoms, 54 k-points): 9 s (bands at 13 k-points) and 12 s (bands at 19 k-points) on 4 vCPUs (AMD EPYC).", "Together these used 4.3 vCPU-minutes."]}}